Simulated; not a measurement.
{"formula": "TiAuGa", "space_group": "F-43m", "property": "large polarons", "method": {"name": "r²SCAN, by Fröhlich's model and Feynman's solution of it, from the band masses, the Born charges and the vibrations at Γ", "program": "dft", "known_error": "In our tests on six simple semiconductors and halides, the electrons' coupling lay within 20% of the value that follows from measurements in five (listed by Devreese, arXiv:cond-mat/0004497) and was half of it in CuCl (whose measured phonon we took from memory), and holes, edges of d or f bands and compounds of Pb, Bi or Po weren't tested."}, "notes": ["Spin–orbit coupling is left out. Where an edge is made of the levels of Au, other than s levels, it can change that carrier's mass severalfold, and the other values change with the mass.", "Masses are in electron masses, at the polar phonons' energy from each band edge, and α is the Fröhlich coupling. The model leaves out short-range forces, which can trap a carrier whatever its α.", "The remaining notes are on the crystal's structure and ground state.", "In an intermetallic compound, boride, carbide or silicide of a transition metal, the gap in r²SCAN can be too wide as well as too narrow.", "With spin–orbit coupling a gap in r²SCAN is usually too narrow, so it needn't be nearer the real one than the gap without."], "caution": "Some of these results are doubtful; see the notes after them.", "values": {"electron_frohlich_coupling": 0.127, "electron_polaron_binding_meV": 3.8, "electron_polaron_mass_m_e": 0.87, "hole_frohlich_coupling": 0.205, "hole_polaron_binding_meV": 6.1, "hole_polaron_mass_m_e": 1.7, "mean_longitudinal_polar_phonon_meV": 30}, "structure": {"cell": {"a": 6.049}, "sites": [["Ti", "4a", 0, 0, 0], ["Au", "4c", 0.25, 0.25, 0.25], ["Ga", "4b", 0.5, 0.5, 0.5]], "relaxed_in": "r²SCAN", "starting_structure": "a calculated one from the Alexandria database"}, "ground_state": {"method": "r²SCAN", "program": "dft", "energy_above_hull_meV_per_atom": 17, "magnetic_order": "none"}, "notes_on_the_results": {"notes": ["ε∞ is 22.30 and ε₀ is 26.0, and 1/ε∞ − 1/ε₀, as a mean over directions, is 0.00632. The longitudinal polar modes that screen most lie at about 30 meV.", "Electrons, at X: the conductivity mass is 0.85, and α uses ⟨√m⟩² = 0.88. Summed over the polar modes, α is 0.13, and with a mean phonon of 30 meV the length √(ħ/2mω) is 12.1 Å. The polaron is bound by 3.8 meV, and its mass is 0.87.", "Holes, at Γ: the conductivity mass is 1.6, and α uses ⟨√m⟩² = 2.3, over 3 bands. Summed over the polar modes, α is 0.20, and with a mean phonon of 30 meV the length √(ħ/2mω) is 7.5 Å. The polaron is bound by 6.1 meV, and its mass is 1.7. By direction and band, the masses run from about 0.33 to 14 or more, so one mass stands for them only roughly.", "Each band within 0.12 eV of an edge is calculated out to 0.4 Å⁻¹ from it, and interpolated smoothly between the calculated directions. The conductivity mass is from the carriers' mean squared speed in those bands, by Boltzmann's weights. Their kT is set to two fifths of the phonons' energy, so that a parabolic band's current would be carried at that energy.", "For the coupling and the range of masses, a band is taken as a parabola in each direction, which understates α and the polaron's mass where it flattens further out. Where it doesn't reach the phonons' energy, the parabola is fitted where it comes nearest to that, and is rough. In the coupling, a split-off band counts by its Boltzmann factor at 300 K, or is left out if it's over 0.04 eV away and flat in some direction. A polaron's mass is the conductivity mass times the factor that Feynman's whole solution gives for the ellipsoid that best fits its band.", "With so narrow a calculated gap, ε∞ and a light band's mass can be far off, and the polarons' values with them.", "The remaining notes are on the crystal's structure and ground state.", "The crystal lies 17 meV per atom above another structure of this formula, one from our own calculations in space group P6_3mc."]}, "run_times": {"this_property": ["r²SCAN DFPT Γ-point phonons, permittivity and Born charges with their ground state (3 atoms, 432 k-points, further k-points of its own for the field's response): 24 s on 4 vCPUs (Intel Xeon).", "r²SCAN single point with band energies, 2 runs (3 atoms, 432 k-points): 7 s (bands at 56 k-points) and 7 s (bands at 49 k-points) on 4 vCPUs (Intel Xeon).", "r²SCAN single point with band energies (3 atoms, 432 k-points, bands at 169 k-points): 19 s on 4 vCPUs (Intel Xeon).", "Together these used 3.8 vCPU-minutes."]}}